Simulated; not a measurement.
{"material": "P6₃/mmc Ti₂GaC(0001) on Fm-3m TaN(100)", "family": "joints between two conductors", "design": {"substrate": "TaN Fm-3m", "film": "Ti2GaC", "fit": 1}, "method": "One abrupt interface between two stoichiometric slabs in vacuum, at 0 K, with the film strained to the substrate. Indices are on the axes of each space group's standard setting. Each crystal was relaxed beforehand in r²SCAN+rVV10 in VASP. The learned potential PET-MAD ranked its faces and endings, and with D3 chose the arrangement, and but for magnetic metals and some other magnets set the film's thinning and inner displacements and each slab's far face, which DFT holds as they are. r²SCAN+rVV10 in our DFT code (PAW, 480 eV, dipole correction) relaxed up to 6 Å on each side of the interface, and the same atoms of each slab alone, for up to three pairs of endings. The values are those of the pair with the highest work of separation less the cost of its two cuts, which is the potential's less what the bare slabs gain in DFT.", "check_against_measurements": {"summary": "The works were compared with published values for 30 pairs. The 6 pairs of solid elements, whose values rest on estimated surface energies, were 0.27 J/m² off (root mean square), but the 24 of a metal on a carbide, nitride or boride, mostly measured as liquid drops and then raised by 28% (the median by which the solid metals' calculated surface energies exceed their liquids' measured surface tensions), were 1.3 J/m² too high on average, and their differences hardly beat predicting none (1.15 against 1.26 J/m²). The work functions of 41 faces, nearly all of elements, were 0.31 eV off, and 0.11 eV too low on average. Works between other compounds, and the distance, are unchecked. About a fifth of the library was added after this comparison: most of its magnets, ordered alloys and semimetals, every crystal of over 24 atoms, and those with Pr, Nd or a noble gas.", "properties": {"work of separation": {"bar": "missed, with an error in a change of 1.18 J/m², against a bar of 0.45 and 1.44 for predicting no change", "least_change_taken_as_resolved": "1.45 J/m²"}, "contact potential": {"bar": "missed, with an error in a change of 0.41 eV, against a bar of 0.30 and 0.82 for predicting no change", "least_change_taken_as_resolved": "0.45 eV"}}}, "warnings": ["Nothing tests how far the two crystals would react in time, or whether this interface could be grown. Other faces, endings or oxygen contents can give very different values."], "caution": "Some of these results are doubtful; see the notes after them.", "substrate": {"formula": "TaN", "space_group": "Fm-3m", "lattice_lengths_A": [4.389, 4.389, 4.389], "face": "(100)", "cells_in_the_ending": 1, "outer_planes_before_relaxing": "TaN, TaN at 2.2 Å", "on_the_relaxed_bare_face": "each element's outermost atom lies at a depth of 0.0 Å for N and 0.4 Å for Ta", "bare_work_function_eV": 3.09}, "film": {"formula": "Ti2GaC", "space_group": "P6_3/mmc", "lattice_lengths_A": [3.064, 3.064, 13.316], "face": "(0001)", "cells_in_the_ending": 1, "outer_planes_before_relaxing": "Ti, C at 1.1 Å, Ti at 2.3 Å", "on_the_relaxed_bare_face": "each element's outermost atom lies at a depth of 0.0 Å for Ti, 1.1 Å for C and 4.5 Å for Ga", "note": "The lattice lengths are the unstrained crystal's, and the bare levels the strained film's.", "bare_work_function_eV": 4.82}, "fit": "6 cells of Ti₂GaC(0001) on 5 of TaN(100), with [11-20] along [011], in 48.1 Å² and 108 atoms; the film is strained by +1.3% and −2.6% in the plane and +0.5% along its normal", "values": {"work_of_separation_J_per_m2": 3.98, "shortest_distance_across_A": 2.07, "contact_potential_eV": 1.73}, "standard_errors": {}, "definitions": {"work_of_separation_J_per_m2": "The energy to part the interface into two relaxed slabs, with the film still strained.", "shortest_distance_across_A": "The shortest distance between an atom of the substrate and one of the film.", "contact_potential_eV": "The film's work function less the substrate's, on the bare faces that join."}, "search": ["the learned potential PET-MAD, with D3's dispersion, relaxed 32 placings of 2 pairs of endings, and has a work of separation of 4.06 J/m² for this one", "TaN ends, before relaxing and in one cell of its face, in TaN, TaN at 2.2 Å", "Ti₂GaC ends, before relaxing and in one cell of its face, in Ti, C at 1.1 Å, Ti at 2.3 Å"], "other_endings": [], "bonding": "shortest distance across 2.07 Å (Ti–N, the film's atom first); contacts within 1.17 times their covalent radii and 0.7 Å of both atoms' shortest: Ti–N 22.8 per nm² at 2.07–2.59 Å, Ti–Ta 8.3 per nm² at 2.73–2.84 Å", "structure": {"cell_A": [[3.103, 0.0, 0.0], [0.0, 15.516, 0.0], [0.0, 0.0, 38.4]], "symbols": "Ta N Ta N Ta N Ta N Ta N Ta N Ta N Ta N Ta N Ta N Ta N Ta N Ta N Ta N Ta N Ta N Ta N Ta N Ta N Ta N Ta N Ta N Ta N Ta N Ta N Ta N Ta N Ta N Ta N Ta N Ga Ti C Ti Ga Ti C Ti Ga Ti C Ti Ga Ti C Ti Ga Ti C Ti Ga Ti C Ti Ga Ti C Ti Ga Ti C Ti Ga Ti C Ti Ga Ti C Ti Ga Ti C Ti Ga Ti C Ti", "substrate_atoms": 60, "positions_from_the_learned_potential_A": [[1.27, 1.45, 7.08], [2.83, 15.42, 6.72], [2.87, 15.44, 9.0], [1.31, 1.48, 9.25], [1.26, 1.46, 11.47], [2.8, 15.42, 11.26], [2.91, 15.49, 13.46], [1.36, 1.52, 13.74], [1.35, 1.51, 15.99], [2.9, 15.45, 15.73], [2.9, 15.51, 18.03], [1.35, 0.56, 19.34], [1.27, 4.55, 7.08], [2.83, 3.0, 6.72], [2.87, 3.02, 9.0], [1.31, 4.58, 9.25], [1.26, 4.57, 11.47], [2.8, 3.01, 11.26], [2.91, 3.06, 13.46], [1.36, 4.64, 13.75], [1.35, 4.6, 15.97], [2.9, 3.06, 15.65], [2.89, 3.26, 17.88], [1.35, 4.77, 18.22], [1.27, 7.65, 7.08], [2.83, 6.11, 6.72], [2.87, 6.13, 9.0], [1.31, 7.68, 9.25], [1.26, 7.67, 11.47], [2.8, 6.11, 11.26], [2.91, 6.2, 13.47], [1.36, 7.72, 13.76], [1.34, 7.81, 16.0], [2.9, 6.17, 15.76], [2.9, 6.34, 18.02], [1.35, 7.63, 19.21], [1.27, 10.76, 7.08], [2.83, 9.21, 6.72], [2.87, 9.23, 9.0], [1.31, 10.79, 9.25], [1.26, 10.77, 11.47], [2.8, 9.22, 11.26], [2.91, 9.26, 13.45], [1.36, 10.82, 13.76], [1.35, 10.71, 15.99], [2.9, 9.26, 15.58], [2.9, 9.26, 18.36], [1.35, 10.91, 19.24], [1.27, 13.86, 7.08], [2.83, 12.31, 6.72], [2.87, 12.33, 9.0], [1.31, 13.89, 9.25], [1.26, 13.87, 11.47], [2.8, 12.32, 11.26], [2.91, 12.33, 13.47], [1.36, 13.91, 13.73], [1.35, 13.92, 15.93], [2.9, 12.38, 15.77], [2.91, 12.15, 18.0], [1.35, 13.75, 18.01], [1.35, 10.99, 31.68], [2.9, 11.84, 29.55], [1.35, 12.69, 28.39], [1.35, 10.96, 27.24], [2.9, 11.81, 25.08], [1.35, 10.98, 23.01], [1.35, 12.65, 21.76], [2.9, 11.63, 20.71], [2.9, 8.4, 31.68], [1.35, 9.25, 29.55], [2.9, 10.11, 28.39], [2.9, 8.38, 27.24], [1.35, 9.22, 25.08], [2.9, 8.38, 23.06], [2.9, 10.07, 21.94], [1.35, 9.26, 20.75], [1.35, 5.82, 31.68], [2.9, 6.66, 29.55], [1.35, 7.52, 28.39], [1.35, 5.79, 27.24], [2.9, 6.64, 25.08], [1.35, 5.76, 22.88], [1.35, 7.56, 21.98], [2.9, 6.91, 20.72], [2.9, 3.23, 31.68], [1.35, 4.08, 29.55], [2.9, 4.93, 28.39], [2.9, 3.21, 27.24], [1.35, 4.05, 25.08], [2.9, 3.23, 22.76], [2.9, 5.01, 21.64], [1.35, 4.21, 20.37], [1.35, 0.64, 31.68], [2.9, 1.49, 29.55], [1.35, 2.35, 28.39], [1.35, 0.62, 27.24], [2.9, 1.47, 25.08], [1.35, 0.64, 22.79], [1.35, 2.41, 21.64], [2.9, 1.47, 20.42], [2.9, 13.57, 31.68], [1.35, 14.42, 29.55], [2.9, 15.28, 28.39], [2.9, 13.55, 27.24], [1.35, 14.4, 25.08], [2.9, 13.55, 22.84], [2.9, 15.25, 21.67], [1.35, 14.32, 20.39]], "relaxed_positions_A": [[1.27, 1.45, 7.08], [2.83, 15.42, 6.72], [2.87, 15.44, 9.0], [1.31, 1.48, 9.25], [1.26, 1.46, 11.47], [2.8, 15.42, 11.26], [3.09, 15.59, 13.45], [1.53, 1.61, 13.71], [1.48, 1.58, 15.97], [3.03, 15.52, 15.74], [3.05, 15.6, 17.99], [1.49, 0.67, 19.31], [1.27, 4.55, 7.08], [2.83, 3.0, 6.72], [2.87, 3.02, 9.0], [1.31, 4.58, 9.25], [1.26, 4.57, 11.47], [2.8, 3.01, 11.26], [3.07, 3.18, 13.46], [1.52, 4.73, 13.74], [1.47, 4.63, 15.95], [3.04, 3.09, 15.63], [3.04, 3.36, 17.85], [1.52, 4.85, 18.24], [1.27, 7.65, 7.08], [2.83, 6.11, 6.72], [2.87, 6.13, 9.0], [1.31, 7.68, 9.25], [1.26, 7.67, 11.47], [2.8, 6.11, 11.26], [3.09, 6.29, 13.46], [1.53, 7.8, 13.79], [1.5, 7.87, 16.03], [3.05, 6.25, 15.77], [3.1, 6.42, 18.02], [1.5, 7.71, 19.15], [1.27, 10.76, 7.08], [2.83, 9.21, 6.72], [2.87, 9.23, 9.0], [1.31, 10.79, 9.25], [1.26, 10.77, 11.47], [2.8, 9.22, 11.26], [3.1, 9.34, 13.45], [1.54, 10.87, 13.78], [1.49, 10.79, 16.03], [3.06, 9.34, 15.62], [3.05, 9.36, 18.35], [1.5, 11.01, 19.19], [1.27, 13.86, 7.08], [2.83, 12.31, 6.72], [2.87, 12.33, 9.0], [1.31, 13.89, 9.25], [1.26, 13.87, 11.47], [2.8, 12.32, 11.26], [3.1, 12.39, 13.47], [1.53, 14.0, 13.65], [1.45, 13.96, 15.81], [3.04, 12.4, 15.74], [3.05, 12.31, 17.99], [1.5, 13.92, 17.89], [1.49, 11.1, 31.7], [3.04, 11.95, 29.56], [1.49, 12.8, 28.4], [1.49, 11.07, 27.25], [3.04, 11.92, 25.09], [1.49, 11.09, 23.02], [1.49, 12.76, 21.76], [3.04, 11.75, 20.67], [3.04, 8.51, 31.7], [1.49, 9.36, 29.56], [3.04, 10.22, 28.4], [3.04, 8.49, 27.25], [1.49, 9.34, 25.09], [3.04, 8.49, 23.04], [3.04, 10.21, 21.94], [1.49, 9.37, 20.72], [1.49, 5.93, 31.7], [3.04, 6.78, 29.56], [1.49, 7.63, 28.4], [1.49, 5.9, 27.25], [3.04, 6.75, 25.09], [1.49, 5.87, 22.88], [1.49, 7.67, 21.97], [3.03, 7.02, 20.7], [3.04, 3.34, 31.7], [1.49, 4.19, 29.56], [3.04, 5.04, 28.4], [3.04, 3.32, 27.25], [1.49, 4.16, 25.09], [3.04, 3.34, 22.76], [3.04, 5.11, 21.63], [1.49, 4.28, 20.37], [1.49, 0.75, 31.7], [3.04, 1.6, 29.56], [1.49, 2.46, 28.4], [1.49, 0.73, 27.25], [3.04, 1.58, 25.09], [1.49, 0.75, 22.8], [1.49, 2.5, 21.64], [3.04, 1.58, 20.41], [3.04, 13.68, 31.7], [1.49, 14.53, 29.56], [3.04, 15.39, 28.4], [3.04, 13.66, 27.25], [1.49, 14.51, 25.09], [3.04, 13.66, 22.84], [3.04, 15.37, 21.68], [1.49, 14.45, 20.43]], "largest_force_eV_per_A": 0.057}, "notes_on_the_results": {"warnings": ["The joined cell has rearranged, moving an atom of N in TaN by 1.6 Å, and another search could end elsewhere.", "The crystals have begun to react or mix, and the values include that. These atoms have lost at least half of their shortest bonds to their own crystal, and are bonded to the other: 1 N of TaN (from Ta to Ti)."]}, "run_times": ["structure search with the learned potential PET-MAD and D3 (108 atoms): 201 s on 16 vCPUs (AMD EPYC).", "r²SCAN+rVV10 relaxation of a slab in our DFT code, 3 runs (48 to 108 atoms): 117 to 1,764 s each on 16 vCPUs (AMD EPYC, Intel Xeon).", "r²SCAN+rVV10 single point of a slab in our DFT code, 3 runs (48 to 108 atoms): 43 to 352 s each on 16 vCPUs (AMD EPYC, Intel Xeon)."]}